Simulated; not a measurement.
{"formula": "K2Pu2HfTe6", "space_group": "C2/m", "property": "electric field gradients and quadrupole couplings", "method": {"name": "r²SCAN+rVV10", "program": "dft", "known_error": "In our tests on 74 crystals, none a known magnet or with a U, 83 quadrupole couplings lay typically 10% from the measured ones, but small ones can be far off, and in four salts with nearly degenerate d orbitals Fe's Mössbauer splittings were mostly 1.6 to 3 times too large."}, "notes": ["The gradients are for atoms at rest. Vzz is the tensor's principal value of largest size. A coupling is the size of eQVzz/h, for the isotope's tabulated quadrupole moment Q (Stone, IAEA, INDC(NDS)-0833, 2021). A site's number counts its element's sites in the structure's order.", "Spin–orbit coupling is left out, which can move the gradients at and beside Pu, Hf and Te. In our tests it moved some heavy elements' by next to nothing, and Bi's in Bi₂Se₃ by over half.", "The remaining notes are on the crystal's structure and ground state.", "A partly filled 5f shell has several states in r²SCAN, and a calculation can end in one that is up to 0.1 eV per atom above the lowest, with another gap and another ranking of the magnetic orders.", "With moments on an open 5f shell, the gap in r²SCAN+rVV10 was typically one to two thirds of HSE06's in our tests, both without spin–orbit coupling, which may narrow them.", "r²SCAN+rVV10 can choose the wrong magnetic order, or give one to a crystal that really has none."], "caution": "Some of these results are doubtful; see the notes after them.", "values": {"sites": {"K": {"Vzz_1e21_V_per_m2": -0.81, "asymmetry": 0.21, "Vzz_axis": "at 49° to its shortest bond (to Te)", "isotope": "39K", "quadrupole_coupling_size_MHz": 1.18, "highest_NQR_line_MHz": 0.594}, "Pu": {"Vzz_1e21_V_per_m2": null}, "Hf": {"Vzz_1e21_V_per_m2": 3.42, "asymmetry": 0.98, "isotope": "177Hf", "quadrupole_coupling_size_MHz": 279, "highest_NQR_line_MHz": 53.6}, "Te1": {"Vzz_1e21_V_per_m2": 6.16, "asymmetry": 0.06}, "Te2": {"Vzz_1e21_V_per_m2": 8.31, "asymmetry": 0.51}}}, "structure": {"cell": {"a": 7.697, "b": 13.101, "c": 8.566, "beta": 108.16}, "sites": [["K", "4g", 0, 0.1737, 0], ["Pu", "4h", 0, 0.3322, 0.5], ["Hf", "2c", 0, 0, 0.5], ["Te", "4i", 0.2393, 0, 0.2936], ["Te", "8j", 0.231, 0.1543, 0.7096]], "relaxed_in": "r²SCAN+rVV10", "starting_structure": "a calculated one from the Alexandria database"}, "ground_state": {"method": "r²SCAN+rVV10", "program": "dft", "energy_above_hull_meV_per_atom": 36, "magnetic_order": "antiferromagnetic"}, "notes_on_the_results": {"notes": ["In 10²¹ V/m², Vzz comes out as +9.67 (asymmetry 0.25) at Pu. That isn't given as a value, since the f shell may be partly filled, and this calculation can't be relied on for which of its orbitals are filled.", "The gradients are those of the magnetic state, whose order, uneven filling of the orbitals or slight distortion can give a site a gradient or an asymmetry that the structure's symmetry forbids. Where it makes a site's atoms differ, the largest is given. Vzz runs from +7.83 to +8.31 at Te2. An NQR line leaves out the hyperfine field of that order, which would split it.", "Where the asymmetry is near 1, Vzz's sign and axis say little.", "The remaining notes are on the crystal's structure and ground state.", "The ground state's moments on plutonium are the spins alone, without the orbital moments that spin–orbit coupling brings. The real moments on plutonium, and their order, may be quite different, or they may vanish.", "In its magnetic order, a distortion strains the crystal by up to 0.3%, which is averaged out in the structure that is given.", "The ground state's band edges weren't searched for again with spin–orbit coupling, so its gap with that may be too wide."]}, "run_times": {"this_property": ["r²SCAN+rVV10 single point with electric field gradients (22 atoms, 48 k-points, spin-polarised): 23 min on 16 vCPUs (Intel Xeon)."]}}